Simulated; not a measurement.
{"formula": "MnCu8", "space_group": "I4/mmm", "property": "electric field gradients and quadrupole couplings", "method": {"name": "r²SCAN", "program": "dft", "known_error": "In our tests on 74 crystals, none a known magnet or with a U, 83 quadrupole couplings lay typically 10% from the measured ones, but small ones can be far off, and in four salts with nearly degenerate d orbitals Fe's Mössbauer splittings were mostly 1.6 to 3 times too large."}, "notes": ["The gradients are for atoms at rest. Vzz is the tensor's principal value of largest size. A coupling is the size of eQVzz/h, for the isotope's tabulated quadrupole moment Q (Stone, IAEA, INDC(NDS)-0833, 2021). A site's number counts its element's sites in the structure's order.", "The gradients are those of the magnetic state, whose order, uneven filling of the orbitals or slight distortion can give a site a gradient or an asymmetry that the structure's symmetry forbids. Where it makes a site's atoms differ, the largest is given. An NQR line leaves out the hyperfine field of that order, which would split it.", "The remaining notes are on the crystal's structure and ground state.", "r²SCAN can give a metal moments that are too large, or that the real one lacks, and can choose the wrong order."], "caution": "Some of these results are doubtful; see the notes after them.", "values": {"sites": {"Mn": {"Vzz_1e21_V_per_m2": -0.69, "asymmetry": 0.0, "isotope": "55Mn", "quadrupole_coupling_size_MHz": 5.53, "highest_NQR_line_MHz": 1.66}, "Cu1": {"Vzz_1e21_V_per_m2": -0.24, "asymmetry": 0.8, "Vzz_axis": "at right angles to c", "isotope": "63Cu", "quadrupole_coupling_size_MHz": 1.27, "highest_NQR_line_MHz": 0.699}, "Cu2": {"Vzz_1e21_V_per_m2": 1.01, "asymmetry": 0.35, "Vzz_axis": "at right angles to c (along its bonds to Cu and Mn)", "isotope": "63Cu", "quadrupole_coupling_size_MHz": 5.36, "highest_NQR_line_MHz": 2.74}}}, "structure": {"cell": {"a": 7.67, "c": 3.621}, "sites": [["Mn", "2a", 0, 0, 0], ["Cu", "8h", 0.3306, 0.3306, 0], ["Cu", "8i", 0.3358, 0, 0]], "relaxed_in": "r²SCAN", "starting_structure": "a calculated one from the Alexandria database"}, "ground_state": {"method": "r²SCAN", "program": "dft", "energy_above_hull_meV_per_atom": 20, "magnetic_order": "antiferromagnetic"}, "notes_on_the_results": {"notes": ["At Cu1, a coarser mesh of k-points changes the gradient by 8%.", "By Löwdin's projections, Cu1's d orbitals hold 9.78 electrons, and dxy + dx²−y² − (dxz + dyz)/2 − dz² is −0.01, with z along the axis of Vzz; Cu2's d orbitals hold 9.79 electrons, and dxy + dx²−y² − (dxz + dyz)/2 − dz² is +0.01, with z along the axis of Vzz. These counts move charge from anions to cations, so they compare only between sites with like neighbours, and to about 0.03 electron. A positive imbalance makes Vzz more positive, but uneven p orbitals, which aren't counted, often outweigh it.", "At Mn, a coarser mesh of k-points may change the gradient by up to a quarter, or by 0.04 × 10²¹ V/m² where it is small."]}, "run_times": {"this_property": ["r²SCAN single point with electric field gradients, 2 runs (18 atoms, spin-polarised): 43 s (400 k-points) and 77 s (882 k-points) on 16 vCPUs (AMD EPYC).", "r²SCAN single point (18 atoms, 648 k-points, spin-polarised): 1.9 min on 16 vCPUs (AMD EPYC).", "Together these used 63 vCPU-minutes."]}}